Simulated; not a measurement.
{"molecule": "InH", "what": "The cross section and rate for the ionisation of indium monohydride by electrons, with its polarisability, in the gas", "formula": "HIn", "about": "Each species is calculated as one molecule in vacuum, in its lowest form found. Molecules are chosen to fill series, and some have never been made.", "series": ["The ions of MH, in the gas", "The ions of InX, in the gas", "The ions of InHₙ, in the gas", "The ions of InHMeₙ, in the gas", "The ions of InHEtₙ, in the gas", "The ions of InHFₙ, in the gas", "The ions of InHClₙ, in the gas", "The ions of InHBrₙ, in the gas", "The ions of InHIₙ, in the gas", "The ions of InH(NH2)ₙ, in the gas", "The ions of InH(NMe2)ₙ, in the gas", "The ions of InH(OH)ₙ, in the gas", "The ions of InH(OMe)ₙ, in the gas"], "method": {"structure": "The lowest form found of the neutral, a singlet, from starts that the learned potential OrbMol-v2 proposed. It was relaxed in ωB97X-D3(BJ), in PySCF.", "cross_section": "The binary-encounter-Bethe (BEB) model of Kim and Rudd (Phys. Rev. A 50, 3954), a formula with no fitted constant, on the binding and kinetic energies of Hartree–Fock orbitals from PySCF 2.15.1. Those are in def2-TZVP. The level with the largest share (98%) of the orbital that ωB97X-D3(BJ)'s ion lacks is moved to ωB97M-V's vertical ionisation energy, as is any that lies above that, and the others keep Hartree–Fock's energies, which are often too deep. The rates depend strongly on those levels, so they're rougher than the peak. It's the total over all the ions that a collision gives, but leaves out excitation followed by autoionisation. Orbitals of like energies are listed together. Atoms beyond Ne have that basis uncontracted, and SBKJC core potentials, after Huo and Kim (Chem. Phys. Lett. 319, 576). Ionisation from those cores is left out.", "on_G₀W₀'s_levels": "The same sum, on ωB97X-D3(BJ)'s orbitals in that basis, with their binding energies from PySCF's G₀W₀ (density-fitted, by analytic continuation), and with no level moved. Each estimates a band of the photoelectron spectrum, without spin–orbit coupling, though beyond about 20 eV a real band often breaks up into satellites. Levels that DFT puts deeper than 40 eV only keep DFT's energies, and are marked so. A level's make-up is Löwdin's, in the free atoms' orbitals.", "dipole_and_polarisability": "ωB97M-V without its VV10 term, in PySCF, with all electrons in x2c-TZVPPall and diffuse functions. The polarisability is the electronic part alone, from the dipole in small static fields."}, "checks_against_measurements": ["On 13 measured peak cross sections of main-group molecules (etchants, CO2 and halides of Si, Ga, Ge and Sn), BEB on Hartree–Fock's levels is off by a mean of 1.54 Å² (20.6%), and it misses the limits that were set beforehand (20% in values, 50% in their differences, and 85% of those with the right sign). Its mean signed error is -9.8%, and its largest is 3.71 Å². Its differences between related molecules are 38% off, and 10 of the 11 that are clearly not zero have the right sign. On those 13, BEB on G₀W₀'s levels is off by 22.7%, and misses the limits too. On 7 more (alcohols, oxides of nitrogen and C2H2), which are too few to judge, the two are off by 12.5% and 20.6%, or 16.1% and 19.5% with a rough value for SiMe4.", "The rates, and the cross sections away from the peak, aren't checked.", "On 240 measured photoelectron bands up to 20 eV, of 50 small closed-shell molecules with no metal (matched in order), G₀W₀ is off by a mean of 0.24 eV (1.6%) and at most 1.0 eV, which passes the limit of 3% that was set beforehand. On 58 measured first bands of closed shells, many with heavy atoms, G₀W₀ is off by a mean of 0.15 eV (1.3%) and at most 0.5 eV, which passes the limit of 3% that was set beforehand. Radicals' aren't checked.", "On 16 measured polarisabilities (of hydrides, halides, three metallocenes and OsO4), ωB97M-V is off by a mean of 0.31 Å³ (3.6%), which passes the limit of 6% that was set beforehand, as do its trends. It had no case like this one, so this counts as unchecked."], "vertical_ionisation_energy_eV": {"ωB97M-V": 8.04, "PBE0-D3(BJ)": 7.94, "r²SCAN-D4": 7.89, "B2GP-PLYP-D3(BJ)": 7.96, "CCSD(T)": 8.05}, "Hartree–Fock_orbitals_[binding_eV,kinetic_eV,electrons]": [[7.6, 15.3, 2, "moved to the ionisation energy"], [12.9, 15.1, 2], [27.6, 122.7, 10], [97.1, 89.6, 6], [144.4, 59.8, 2]], "BEB_cross_section_Å²": {"10 eV": 0.666, "12 eV": 1.28, "15 eV": 2.2, "20 eV": 3.35, "30 eV": 4.46, "50 eV": 5.22, "70 eV": 5.21, "100 eV": 4.9, "200 eV": 3.86, "500 eV": 2.35, "1000 eV": 1.46}, "its_peak": {"eV": 59, "Å²": 5.26}, "BEB_rate_coefficient_for_Maxwellian_electrons_m³_per_s": {"kT = 2 eV": {"value": 6.6e-16, "with_the_methods'_highest_and_lowest_ionisation_energies": [6.5e-16, 7.3e-16]}, "kT = 3 eV": {"value": 3.4e-15, "with_the_methods'_highest_and_lowest_ionisation_energies": [3.4e-15, 3.7e-15]}, "kT = 5 eV": {"value": 1.5e-14, "with_the_methods'_highest_and_lowest_ionisation_energies": [1.5e-14, 1.5e-14]}, "kT = 10 eV": {"value": 5.3e-14, "with_the_methods'_highest_and_lowest_ionisation_energies": [5.3e-14, 5.5e-14]}}, "on_G₀W₀'s_levels": {"G₀W₀_levels_[binding_eV,kinetic_eV,electrons,make-up]": [[8.0, 16.6, 2, "38% In 5p, 31% H 1s"], [12.7, 16.3, 2, "65% In 5s, 31% H 1s"], [24.5, 121.3, 10, "100% In 4d"], [84.8, 89.9, 6, "100% In 4p", "DFT's"], [127.9, 60.5, 2, "100% In 4s", "DFT's"]], "BEB_cross_section_Å²": {"8 eV": 0.00661, "10 eV": 0.674, "12 eV": 1.28, "15 eV": 2.2, "20 eV": 3.34, "30 eV": 4.57, "50 eV": 5.44, "70 eV": 5.47, "100 eV": 5.18, "200 eV": 4.13, "500 eV": 2.53, "1000 eV": 1.58}, "its_peak": {"eV": 60, "Å²": 5.5}, "BEB_rate_coefficient_for_Maxwellian_electrons_m³_per_s": {"kT = 2 eV": 6.7e-16, "kT = 3 eV": 3.4e-15, "kT = 5 eV": 1.5e-14, "kT = 10 eV": 5.4e-14}, "agreement": "Its first level, at 7.98 eV, is 1% below ωB97M-V's vertical ionisation energy without its spin–orbit shift. Its peak is 5% above that on Hartree–Fock's levels, and its rate at kT = 3 eV is 1% above theirs."}, "in_ωB97M-V": {"dipole_moment_D": 0.79, "mean_polarisability_Å³": 7.65}, "atoms_in_ωB97X-D3(BJ)_Å": "In 0.000 0.000 0.000; H -0.964 0.892 1.285", "run_times": ["ωB97X-D3(BJ) relaxations of a neutral species, with its vibrations, and its single points in four functionals and with spin–orbit coupling, and its ions at that structure, its Hartree–Fock orbitals and its dipole in small fields, in PySCF (2 atoms): 56 s on 4 vCPUs (AMD EPYC).", "ωB97X-D3(BJ) single points of a neutral and its cation, with the neutral's Hartree–Fock orbitals and G0W0 levels, in PySCF (2 atoms): 7 s on 4 vCPUs (AMD EPYC)."]}